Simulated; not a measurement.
{"kind": "the pinning of a ferroelectric domain wall by a point defect", "material": "ZrO₂", "phase": "the polar orthorhombic phase (Pca2₁), with its long axis a, its polar and spacer layers of oxygen stacked along b, and its polar axis c. Its non-polar parent is taken as the cubic fluorite", "condition": "on its own relaxed lattice", "wall": "180° wall on (100), with the tetragonal pattern kept and the polar layers in register", "domains": "B is A under the operation (−a,b,−c) about a cation's site of the cubic fluorite. The tetragonal pattern is the oxygen columns' alternating shift along a.", "route": "As the wall moves, each oxygen stays within its own tetrahedron of cations.", "defect": "Y in place of Zr paired with a vacancy of O, with a charge of +1", "site": "at (0, 0, 0) and (0.25, −0.25, 0.25) of the non-polar parent's cell. The oxygen's site has 3 cation neighbours in A and 3 in B", "method": "Plane-wave PAW DFT at 0 K, with no applied field and no zero-point energy, in our DFT code, whose builds are named with the runs below. The main method is r²SCAN+rVV10, on whose forces the structures were relaxed. The periodic cell has 192 sites and two walls, and is 42 Å long. Its vectors are held at the clean cell's, midway through a step. The defect repeats every 7.2 Å along the wall, one to 51 Å², and every energy is for that area. A uniform background balances its charge, with no correction. Its images make a charged sheet, whose field can attract a wall that is more polarisable than a domain. One wall was put at 6 places, 2.6 Å apart. At each, the defect began on its own site, wherever the switching had carried that, and its diffusion wasn't searched. Deep in a domain the defect lies 12.5 Å or more from either wall. Each time DFT relaxed it, the learned potential PET-MAD then relaxed 11 shaken copies, and DFT tried the lowest other forms that it found, and those from the wall's other places, if any. PET-MAD also relaxed up to 26 starts each time with one nearby oxygen moved by about 1 Å. DFT tried up to three low forms from those, and any like forms from the other places, short of a hop, which lowered none of the structures. Switching carries one part of the defect along, and a wall that leaves it behind wasn't calculated. A wall's stated distance leaves out any slide or lean of under a fifth of a step. At its lowest place, the host's moves and any empty site count from a clean cell whose wall lies only about there, which can shift them by 0.1 Å or more. A climbing elastic band joins each place to the next. It began on the clean wall's path, and on another too where PET-MAD found a lower one from other orders of the moving rows. The values in r²SCAN, PBEsol, LDA and HSE06 are single points on the main method's structures, stretched to each one's own lattice, which tend to agree better than separate relaxations would. Our DFT code's energies are on a shifted 2×2×1 k-mesh, at a cutoff of 540 eV (510 in HSE06). Its search for lower electronic states was on for each of those points, which were closed shells, without spin.", "numerical_checks": "For 55 cases in AlN, GaN and ZnO, a cell of 1.5 or 2 times the area, with longer columns, changed 54 bindings by 0.012 eV on average (7% of their mean size, and 0.15 eV at most, though some under 0.04 eV rose by half or more), and one by 0.22 eV, or 46% (GaN's N vacancy with a charge of +3, which took another form in the wider cell). But the barrier through the defect, less the clean wall's, fell in 46 of the 47 that have one, on average by about 100% of its mean size, and in nine enough to change its sign. For three defects in PbTiO₃, at 2.25 times the area, those two changes were 27% and 87%. For six at HfO₂'s Pbca wall, at twice the area, they were 7% and 104%, and for a charged vacancy the second changed sign. At another of HfO₂'s (010) walls three bindings fell by 8 to 38%, most for a charged vacancy that had held the wall partway through a step. So barriers, and such bindings, hold only for the cell that is named. Other walls of fluorites, and the niobates, hadn't been compared so. In 16 cases VASP's bindings on the same structures differed by 4% on average. Three times as many shaken copies changed none of 15 defects in AlN, HfO₂ and PbTiO₃ by over 1 meV, but shakes can miss a lower form altogether. Only fluorites can have had such starts, and the method says if they did. ", "series": ["The 180° wall on (100), with the tetragonal pattern kept and the polar layers in register, moving so that each oxygen stays within its own tetrahedron of cations, in ZrO₂, on its own relaxed lattice, with a defect at (0, 0, 0) and (0.25, −0.25, 0.25) of the non-polar parent's cell, in a supercell of 192 sites, changing the defect", "The 180° wall on (100), with the tetragonal pattern kept and the polar layers in register, moving so that each oxygen stays within its own tetrahedron of cations, with Y in place of a cation paired with a vacancy of O, with a charge of +1, at (0, 0, 0) and (0.25, −0.25, 0.25) of the non-polar parent's cell, in a supercell of 192 sites, changing the crystal"], "lab_check": "No measured wall energy, barrier or binding energy was found for HfO₂ or ZrO₂, so these values are unchecked. Of the first twelve 180° walls calculated in Hf₀.₅Zr₀.₅O₂, the main method's lowest is the one that is locally Pbca, which is the one that has been imaged (PMC8814215). That is a weak test, since earlier calculations agree. A preprint's line scans find more La at two of HfO₂'s walls than in the domains (arXiv:2603.15041), and our mark, set beforehand, was that La paired with a vacancy binds by over 0.05 eV at more than half of the walls. It does so at four of the six that were calculated, one of them by only 0.07 eV, and the other two give no binding, since the vacancy hops. That too is weak, as it tests only a sign, and our rule for telling a hop was settled after those runs.", "doubts": ["A free wall's step shifts one domain by 0.6 Å against the other. The fixed cell hinders that, which favours places midway through a step.", "Some of these results are doubtful; see the notes after them."], "frame": "The wall lies in the xy plane, with the domain A above it and B below, and a step moves it upwards, so that B grows. From the non-polar parent, A's cations are shifted against its anions towards +x, and B's towards −x, and at a 90° wall both towards +z as well. A row is a line of atoms along x.", "meanings": "The binding energy is how far the lowest of the wall's places lies below the defect deep in the domain that it prefers. It's about zero or negative for a defect that repels the wall. It's counted from the named site, and another may be far lower even in a domain. The highest climb is the largest rise from any place to a later one as the wall passes, where steps beyond those calculated are taken to have the clean barrier.", "binding_energy_eV": {"r²SCAN+rVV10": 0.547, "r²SCAN": 0.477, "PBEsol": 0.426, "LDA": 0.458, "HSE06": 0.404}, "energy_deep_in_B_less_that_deep_in_A_eV": {"r²SCAN+rVV10": 0.096, "r²SCAN": 0.069, "PBEsol": 0.092, "LDA": 0.135, "HSE06": 0.072}, "clean_wall's_barrier_eV": {"r²SCAN+rVV10": 0.171, "r²SCAN": 0.182, "PBEsol": 0.198, "LDA": 0.186, "HSE06": 0.21}, "highest_climb_to_pass_the_defect_upwards_and_downwards_eV": {"r²SCAN+rVV10": [0.814, 0.718], "r²SCAN": [0.728, 0.659], "PBEsol": [0.717, 0.625], "LDA": [0.779, 0.644], "HSE06": [0.686, 0.614]}, "agreement": "The methods agree on the sign of the defect's binding energy to the wall, and span 26% of the largest value. The methods agree on the sign of the highest climb to pass the defect, in the harder direction, less the clean wall's barrier, and span 26% of the largest value.", "as_the_wall_passes": {"states": ["defect deep in A", "wall 7.3 Å below the pair's middle", "top of band 1", "wall 3.2 Å below the pair's middle", "top of band 2", "wall 2.2 Å above the pair's middle", "top of band 3", "wall 4.5 Å above the pair's middle, in a changed form", "defect deep in B"], "energies_eV": {"r²SCAN+rVV10": [0.0, -0.006, 0.096, -0.078, -0.058, -0.547, -0.209, -0.27, 0.096], "r²SCAN": [0.0, -0.008, 0.163, -0.036, 0.013, -0.477, -0.137, -0.214, 0.069], "PBEsol": [0.0, -0.009, 0.151, -0.026, 0.017, -0.426, -0.119, -0.175, 0.092], "LDA": [0.0, -0.012, 0.016, -0.104, -0.092, -0.458, -0.225, -0.216, 0.135], "HSE06": [0.0, -0.011, 0.19, -0.023, 0.057, -0.404, -0.095, -0.164, 0.072]}}, "in_r²SCAN+rVV10": {"clean_wall_energy_mJ_per_m2": 215, "single_domain": {"lattice_Å": {"a": 5.271, "b": 5.06, "c": 5.083}, "change_of_polarisation_as_the_wall_passes_by_Berry_phases_µC_per_cm2": 107.4}, "deep_in_A": {"Y in place of Zr": {"distances_to_the_nearest_counter_ions_Å": [2.11, 2.12, 2.26, 2.26, 2.3, 2.32, 2.94, 3.43], "Bader_charge": 2.22}, "a vacancy of O": {"distances_of_the_nearest_counter_ions_from_the_empty_site_Å": [2.27, 2.28, 2.38, 3.25]}, "from_the_first_part_to_the_second_Å": [0.85, -1.01, 1.98], "furthest_move_of_a_host_atom": "O, by 0.32 Å"}, "deep_in_B": {"Y in place of Zr": {"distances_to_the_nearest_counter_ions_Å": [2.16, 2.23, 2.24, 2.25, 2.27, 2.33, 2.35, 3.36], "Bader_charge": 2.24}, "a vacancy of O": {"distances_of_the_nearest_counter_ions_from_the_empty_site_Å": [2.26, 2.32, 2.4, 3.23]}, "from_the_first_part_to_the_second_Å": [1.81, -1.67, 2.09], "furthest_move_of_a_host_atom": "O, by 0.36 Å"}, "at_the_lowest_of_the_wall's_places": {"Y in place of Zr": {"distances_to_the_nearest_counter_ions_Å": [2.21, 2.22, 2.22, 2.24, 2.31, 2.31, 2.35, 3.29], "Bader_charge": 2.24}, "a vacancy of O": {"distances_of_the_nearest_counter_ions_from_the_empty_site_Å": [2.16, 2.27, 2.44, 2.89]}, "from_the_first_part_to_the_second_Å": [1.51, -1.54, 1.92], "furthest_move_of_a_host_atom": "O, by 0.56 Å"}}, "from_the_last_filled_level_to_the_first_empty_one_on_the_k-mesh_deep_in_A_deep_in_B_and_at_the_lowest_place_eV": {"about": "The charged sheet bends the bands across this cell, which can narrow these by 1 eV or more, and in a squat cell its images can widen them. So they're neither the crystal's gap nor a lone defect's level.", "r²SCAN+rVV10": [2.94, 2.96, 3.43], "HSE06": [3.98, 3.98, 4.45], "with_the_walls_and_no_defect": {"r²SCAN+rVV10": 4.37, "HSE06": 5.52}}, "structure_in_r²SCAN+rVV10": {"about": "The atoms within 3.9 Å of the first-named part of the defect at the lowest of the wall's places, in Å from it.", "atoms": ["Y 0.000 0.000 0.000", "O 1.944 -0.977 -0.379", "O -0.745 -1.075 -1.789", "O -0.821 -1.679 1.200", "O -1.242 1.422 -1.213", "O 1.316 1.142 1.519", "O -1.298 1.031 1.612", "O 1.371 1.439 -1.254", "O -3.108 -0.934 -0.516", "Zr -2.431 2.324 0.134", "Zr -2.505 0.007 -2.398", "Zr 2.621 0.025 -2.273", "Zr 2.596 2.377 0.305", "O -0.795 3.349 0.869", "Zr 0.043 2.370 -2.694", "Zr -0.040 2.478 2.703", "Zr -2.487 -2.683 0.305", "Zr 0.043 -2.692 -2.647", "Zr 2.652 -2.737 0.134", "Zr -2.592 0.078 2.812", "Zr 2.446 0.099 2.975"]}, "notes_on_the_results": {"doubts": ["In 1 of the 6 relaxed structures, which are marked below, a host atom lies over 1 Å from its place in the clean cell, so the defect has changed its form there. Any value that rests on them includes that change, which in so narrow a cell can take in a whole layer of oxygen. Such a layer can be half reversed, so the wall's stated distances are then only nominal, a lower form at one place may have been refused as another's, and one step's barrier isn't like for like with other defects'.", "At 5 of its places the flat wall was no minimum, and all or part of it moved with no barrier.", "The clean barrier in this cell is 16% below that of the same wall in its narrowest cell, for equal areas.", "At its lowest place the wall is partway through a step. Holding it there costs more for a larger area, so the binding depends on the defects' spacing."]}, "run_times": ["r²SCAN+rVV10 relaxation of the unit cell in our DFT code, with starts or steps proposed by the learned potential PET-MAD, and its Berry phases (12 atoms): 42 s on 8 vCPUs (AMD EPYC).", "r²SCAN+rVV10 relaxations and elastic bands of a clean wall in our DFT code, with starts or steps proposed by the learned potential PET-MAD and a rough term for long-range fields (96 atoms): 1,447 s on 16 vCPUs (Intel Xeon).", "r²SCAN+rVV10 single points in our DFT code, with a search for lower electronic states, 3 runs (96 to 192 atoms): 951 to 8,154 s each on 16 vCPUs (Intel Xeon).", "r²SCAN+rVV10 relaxations and elastic bands of the clean wall in the defect's cell, in our DFT code, with starts or steps proposed by the learned potential PET-MAD (192 atoms): 2,774 s on 32 vCPUs (Intel Xeon).", "r²SCAN+rVV10 relaxations of the defect with the wall at one place, in our DFT code, with starts or steps proposed by the learned potential PET-MAD, 8 runs (191 atoms): 284 to 1,570 s each on 16 vCPUs (AMD EPYC, Intel Xeon).", "r²SCAN+rVV10 relaxations in our DFT code, where the defect's forms at the wall's places differed, from each other's, 2 runs (191 atoms): 2,586 to 3,839 s each on 16 vCPUs (Intel Xeon).", "a search by the learned potential PET-MAD for forms of the defect with one anion moved far, and r²SCAN+rVV10 relaxations in our DFT code of any low ones, 8 runs (191 atoms): 262 to 847 s each on 16 vCPUs (AMD EPYC, Intel Xeon).", "r²SCAN+rVV10 elastic bands of one step of the wall, in our DFT code, with starts or steps proposed by the learned potential PET-MAD, 3 runs (191 atoms): 1,304 to 2,301 s each on 16 vCPUs (AMD EPYC).", "r²SCAN relaxation of the unit cell in our DFT code, with starts or steps proposed by the learned potential PET-MAD, and its Berry phases (12 atoms): 49 s on 8 vCPUs (AMD EPYC).", "r²SCAN single points in our DFT code, with a search for lower electronic states, 2 runs (191 to 192 atoms): 1,431 to 1,492 s each on 16 vCPUs (AMD EPYC, Intel Xeon).", "PBEsol relaxation of the unit cell in our DFT code, with starts or steps proposed by the learned potential PET-MAD, and its Berry phases (12 atoms): 51 s on 8 vCPUs (AMD EPYC).", "PBEsol single points in our DFT code, with a search for lower electronic states, 2 runs (191 to 192 atoms): 254 to 655 s each on 16 vCPUs (Intel Xeon).", "LDA relaxation of the unit cell in our DFT code, with starts or steps proposed by the learned potential PET-MAD, and its Berry phases (12 atoms): 42 s on 8 vCPUs (AMD EPYC).", "LDA single points in our DFT code, with a search for lower electronic states, 2 runs (191 to 192 atoms): 272 to 853 s each on 16 vCPUs (AMD EPYC, Intel Xeon).", "HSE06 relaxation of the unit cell in our DFT code, with starts or steps proposed by the learned potential PET-MAD (12 atoms): 51 s on 8 vCPUs (AMD EPYC).", "HSE06 single points in our DFT code, with a search for lower electronic states, 2 runs (191 to 192 atoms): 2,935 to 4,919 s each on 32 vCPUs (AMD EPYC)."]}